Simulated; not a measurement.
{"formula": "C2H6AlCl3Se", "space_group": "Pbcm", "property": "refractive index and optical absorption", "method": {"name": "r²SCAN+rVV10 by independent particles, moved to HSE06's gap, without excitons, local fields, phonons or spin–orbit coupling", "program": "dft", "known_error": "In our tests on three crystals of molecules or rare-gas atoms the refractive index was 6 to 9% too high, partly because their relaxed cells are denser than the measured ones."}, "notes": ["The onsets rest on HSE06's gap, which is too narrow in such crystals, and leave out excitons, which lower a real edge and so take back much of that error, or reverse it. In our two tests, that gap lay 0.3 and 0.4 eV above the measured edge of absorption.", "Coordinates of k are in the reciprocal axes of the conventional cell.", "The remaining notes are on the crystal's structure and ground state.", "In a crystal of molecules, the gap in r²SCAN+rVV10 was typically 35 to 45% narrower than by G₀W₀ in our tests."], "values": {"refractive_index_at_long_wavelengths": 1.69, "electronic_permittivity": 2.84, "refractive_index_at_589_nm": 1.71, "refractive_index_at_589_nm_by_polarisation": {"along a": 1.71, "along b": 1.69, "along c": 1.74}, "birefringence_at_long_wavelengths": 0.049, "birefringence_at_589_nm": 0.05, "abbe_number": 44, "onset_of_direct_absorption_at_1_per_μm_eV": 6.18, "onset_above_band_gap_eV": 0.2, "onset_of_direct_absorption_at_10_per_μm_eV": 6.92, "direct_absorption_at_589_nm_per_μm": 0, "efficiency_of_an_ideal_solar_cell_0.5_μm_thick_by_direct_absorption_percent": 0.0}, "structure": {"cell": {"a": 6.143, "b": 12.519, "c": 10.283}, "sites": [["Al", "4d", 0.0504, 0.0583, 0.25], ["C", "8e", 0.3452, 0.6435, 0.6094], ["H", "8e", 0.2556, 0.6388, 0.5185], ["H", "8e", 0.4276, 0.7199, 0.6199], ["H", "8e", 0.458, 0.5771, 0.6187], ["Se", "4d", 0.1323, 0.8632, 0.25], ["Cl", "4d", 0.2957, 0.5719, 0.25], ["Cl", "8e", 0.1846, 0.1208, 0.0753]], "relaxed_in": "r²SCAN+rVV10", "starting_structure": "a measured one from the Crystallography Open Database"}, "ground_state": {"method": "r²SCAN+rVV10", "program": "dft", "energy_above_hull_meV_per_atom": 36, "magnetic_order": "none"}, "notes_on_the_results": {"notes": ["Every transition is moved up by 0.84 eV, which makes the least direct gap 6.10 eV, as in HSE06. The band gap in HSE06 is 5.98 eV, and without phonons nothing is absorbed between the two.", "The transition across r²SCAN+rVV10's least direct gap, at a point near k = (0, 0, 0.37), is forbidden or nearly so: its Kane energy 2|p|²/m is under 0.01 eV. The first transition at that point whose mean Kane energy is 1 eV or more lies 0.10 eV higher.", "Some polarisation reaches 1 per μm at 6.15 eV, and each has done so by 6.48 eV. But they don't all reach it at once until 6.85 eV. By axis, it is first reached at 6.39 eV along a, 6.15 eV along b and 6.48 eV along c.", "Up to 13 eV, the mean ε₂, smoothed by 0.1 eV, has peaks of 2.9 at 7.9 eV, 4.2 at 9.8 eV, 4.0 at 10.8 eV and 4.0 at 12.1 eV."]}, "run_times": {"this_property": ["HSE06 single point with band energies (52 atoms, 12 k-points, bands at 7 k-points): 64 s on 32 vCPUs (Intel Xeon).", "r²SCAN+rVV10 single point with independent-particle optics (52 atoms, 24 k-points, 12-point k-mesh for the optics, 272 bands, k·p interpolation between the k-points): 48 s on 16 vCPUs (AMD EPYC).", "r²SCAN+rVV10 single point with independent-particle optics (52 atoms, 24 k-points, 1 k-point for the optics, 101 empty bands): 35 s on 16 vCPUs (Intel Xeon).", "Together these used 56 vCPU-minutes."]}}